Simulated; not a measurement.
{"molecule": "Zr(OMe)4(OMe2)", "what": "The cross section and rate for the ionisation of (dimethyl ether)tetramethoxozirconium by electrons, with its polarisability, in the gas", "formula": "C6H18O5Zr", "ligands": {"OMe": "methoxo", "OMe2": "dimethyl ether"}, "about": "Each species is calculated as one molecule in vacuum, in its lowest form found. Molecules are chosen to fill series, and some have never been made.", "series": ["The ions of M(OMe)4(OMe2), in the gas", "The ions of Zr(OMe2)X4, in the gas", "The ions of Zr(OMe)4L (L neutral), in the gas"], "method": {"structure": "The lowest form found of the neutral, a singlet, from starts that the learned potential OrbMol-v2 proposed. It was relaxed in ωB97X-D3(BJ), in PySCF.", "cross_section": "The binary-encounter-Bethe (BEB) model of Kim and Rudd (Phys. Rev. A 50, 3954), a formula with no fitted constant, on the binding and kinetic energies of Hartree–Fock orbitals from PySCF 2.15.1. Those are in def2-TZVP. The level with the largest share (98%) of the orbital that ωB97X-D3(BJ)'s ion lacks is moved to ωB97M-V's vertical ionisation energy, as is any that lies above that, and the others keep Hartree–Fock's energies, which are often too deep. The rates depend strongly on those levels, so they're rougher than the peak. It's the total over all the ions that a collision gives, but leaves out excitation followed by autoionisation. Orbitals of like energies are listed together. Atoms beyond Ne have that basis uncontracted, and SBKJC core potentials, after Huo and Kim (Chem. Phys. Lett. 319, 576). Ionisation from those cores is left out.", "on_G₀W₀'s_levels": "The same sum, on ωB97X-D3(BJ)'s orbitals in that basis, with their binding energies from PySCF's G₀W₀ (density-fitted, by analytic continuation), and with no level moved. Each estimates a band of the photoelectron spectrum, without spin–orbit coupling, though beyond about 20 eV a real band often breaks up into satellites. Levels that DFT puts deeper than 40 eV only keep DFT's energies, and are marked so. A level's make-up is Löwdin's, in the free atoms' orbitals.", "dipole_and_polarisability": "ωB97M-V without its VV10 term, in PySCF, with all electrons in x2c-TZVPPall and diffuse functions. The polarisability is the electronic part alone, from the dipole in small static fields."}, "checks_against_measurements": ["On 1 measured peak cross section of a transition metal's compound, BEB on Hartree–Fock's levels is off by 0.30 Å² (2.0%), but that is too few to judge. BEB on G₀W₀'s levels is off by 9.7%.", "The rates, and the cross sections away from the peak, aren't checked.", "On 23 measured first photoelectron bands of transition metals' compounds (mostly closed shells), G₀W₀ is off by a mean of 0.25 eV (2.6%) and at most 0.7 eV, which passes the limit of 5% that was set beforehand. Their deeper levels aren't checked.", "On 16 measured polarisabilities (of hydrides, halides, three metallocenes and OsO4), ωB97M-V is off by a mean of 0.31 Å³ (3.6%), which passes the limit of 6% that was set beforehand, as do its trends. It had no case like this one, so this counts as unchecked."], "vertical_ionisation_energy_eV": {"ωB97M-V": 9.26, "PBE0-D3(BJ)": 8.69, "r²SCAN-D4": 8.21, "B2GP-PLYP-D3(BJ)": 9.09}, "Hartree–Fock_orbitals_[binding_eV,kinetic_eV,electrons]": [[11.1, 54.4, 4, "moved to the ionisation energy"], [11.3, 53.3, 4], [11.6, 49.7, 4], [12.0, 47.1, 4], [12.6, 50.8, 2], [14.1, 45.8, 2], [14.6, 33.7, 2], [15.3, 29.0, 2], [15.7, 46.6, 4], [16.0, 35.3, 4], [16.0, 38.4, 4], [16.3, 47.5, 2], [16.5, 37.6, 8], [16.7, 41.8, 2], [18.0, 43.1, 2], [18.6, 37.5, 4], [24.1, 43.0, 10], [26.8, 40.6, 2], [34.5, 69.7, 6], [35.2, 70.3, 2], [38.2, 68.2, 2], [41.8, 42.0, 6], [68.6, 27.7, 2], [306.6, 436.0, 12], [558.5, 794.4, 10]], "BEB_cross_section_Å²": {"10 eV": 0.161, "12 eV": 0.779, "15 eV": 2.88, "20 eV": 8.27, "30 eV": 17.4, "50 eV": 25.8, "70 eV": 28.3, "100 eV": 28.4, "200 eV": 23.5, "500 eV": 14.3, "1000 eV": 8.75}, "its_peak": {"eV": 84, "Å²": 28.7}, "BEB_rate_coefficient_for_Maxwellian_electrons_m³_per_s": {"kT = 2 eV": {"value": 5.1e-16, "with_the_methods'_highest_and_lowest_ionisation_energies": [5.1e-16, 7.8e-16]}, "kT = 3 eV": {"value": 4.3e-15, "with_the_methods'_highest_and_lowest_ionisation_energies": [4.3e-15, 5.5e-15]}, "kT = 5 eV": {"value": 3e-14, "with_the_methods'_highest_and_lowest_ionisation_energies": [3e-14, 3.4e-14]}, "kT = 10 eV": {"value": 1.7e-13, "with_the_methods'_highest_and_lowest_ionisation_energies": [1.7e-13, 1.8e-13]}}, "on_G₀W₀'s_levels": {"G₀W₀_levels_[binding_eV,kinetic_eV,electrons,make-up]": [[9.6, 58.0, 6, "77% O 2p"], [9.9, 55.6, 2, "71% O 2p"], [10.2, 52.2, 4, "66% O 2p"], [10.7, 50.4, 4, "57% O 2p"], [11.1, 51.8, 2, "58% O 2p, 22% H 1s"], [12.9, 49.5, 2, "44% O 2p, 25% C 2p"], [13.8, 34.2, 2, "55% C 2p, 35% H 1s"], [14.3, 45.6, 4, "41% O 2p, 34% C 2p"], [14.5, 30.8, 2, "57% C 2p, 35% H 1s"], [14.6, 37.3, 4, "46% C 2p, 26% O 2p"], [14.8, 34.2, 4, "48% C 2p, 24% H 1s"], [14.9, 42.6, 6, "39% O 2p, 35% C 2p"], [15.0, 39.0, 4, "39% C 2p, 33% O 2p"], [15.1, 33.1, 2, "45% C 2p, 26% O 2p"], [16.7, 44.2, 2, "40% C 2p, 36% O 2p"], [16.9, 35.5, 4, "43% C 2p, 32% O 2p"], [21.3, 45.3, 8, "35% C 2s, 32% H 1s"], [21.7, 43.2, 2, "35% H 1s, 35% C 2s"], [23.9, 42.3, 2, "47% C 2s, 28% H 1s"], [29.3, 70.4, 8, "61% O 2s"], [32.5, 68.5, 2, "60% O 2s"], [36.7, 41.0, 6, "91% Zr 4p"], [60.2, 27.8, 2, "96% Zr 4s", "DFT's"], [280.5, 435.6, 12, "99% C 1s", "DFT's"], [522.3, 793.8, 10, "100% O 1s", "DFT's"]], "BEB_cross_section_Å²": {"10 eV": 0.129, "12 eV": 1.55, "15 eV": 4.29, "20 eV": 11.3, "30 eV": 21.5, "50 eV": 30.6, "70 eV": 33.0, "100 eV": 32.8, "200 eV": 26.7, "500 eV": 16.1, "1000 eV": 9.81}, "its_peak": {"eV": 80, "Å²": 33.2}, "BEB_rate_coefficient_for_Maxwellian_electrons_m³_per_s": {"kT = 2 eV": 7.8e-16, "kT = 3 eV": 6.3e-15, "kT = 5 eV": 4.1e-14, "kT = 10 eV": 2.2e-13}, "agreement": "Its first level, at 9.51 eV, is 3% above ωB97M-V's vertical ionisation energy. Its peak is 16% above that on Hartree–Fock's levels, and its rate at kT = 3 eV is 46% above theirs."}, "in_ωB97M-V": {"dipole_moment_D": 1.72, "mean_polarisability_Å³": 21.4}, "atoms_in_ωB97X-D3(BJ)_Å": "Zr 0.000 0.000 0.000; C -1.928 -2.202 -1.216; O -0.786 -1.396 -1.149; H -2.489 -2.013 -2.151; H -2.610 -2.011 -0.366; H -1.653 -3.273 -1.200; C -1.010 2.970 -0.323; O -0.209 1.866 -0.637; H -0.391 3.818 0.026; H -1.741 2.733 0.473; H -1.575 3.310 -1.211; C -2.078 0.039 2.570; O -1.350 0.022 1.383; H -2.569 1.019 2.717; H -2.866 -0.736 2.559; H -1.424 -0.150 3.441; C 2.780 -0.976 1.520; O 1.624 -0.388 1.014; H 2.539 -1.734 2.288; H 3.434 -0.217 1.990; H 3.358 -1.477 0.721; C 0.995 0.148 -3.135; O 1.567 0.081 -1.829; C 2.624 1.024 -1.659; H 0.219 -0.625 -3.180; H 1.774 -0.046 -3.892; H 0.548 1.143 -3.301; H 3.425 0.822 -2.390; H 3.007 0.900 -0.639; H 2.241 2.050 -1.788", "run_times": ["ωB97X-D3(BJ) relaxations of a neutral species, with its vibrations, and its single points in four functionals and with spin–orbit coupling, and its ions at that structure, its Hartree–Fock orbitals and its dipole in small fields, in PySCF (30 atoms): 2,511 s on 16 vCPUs (AMD EPYC).", "ωB97X-D3(BJ) single points of a neutral and its cation, with the neutral's Hartree–Fock orbitals and G0W0 levels, in PySCF (30 atoms): 668 s on 16 vCPUs (Intel Xeon)."]}